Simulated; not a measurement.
{"formula": "Al3O3(PO4)", "space_group": "R3m", "property": "Raman spectrum", "method": {"name": "harmonic modes at Γ, from force constants, Born charges and Raman tensors by perturbation theory in r²SCAN, with Placzek's formula for a powder's areas at 532 nm and 300 K, off resonance", "program": "The DFT code, with our own scripts for the modes, their symmetries and their areas", "known_error": "In our tests on 40 insulators, half of 110 measured Raman lines were met within 1.4%, and nine in ten within 7%; the line of largest area was the one that is measured strongest in 8 of 10 crystals (whose spectra we took from memory), and no efficiency was set against a measured one."}, "notes": ["Strongest means of largest area. Widths aren't calculated, and a narrow line may stand taller.", "Only a few kinds of bond are examined in naming a mode's motion, so it may also stretch others.", "Stability away from Γ wasn't calculated.", "The remaining notes are on the crystal's structure and ground state.", "The gap in r²SCAN is typically 20 to 30% too narrow, by our tests."], "values": {"lines_allowed_by_symmetry": 17, "strongest_line_cm-1": 1136, "strongest_line_percent_of_area": 29, "strongest_line_efficiency_1e-9_per_cm_per_sr": 12, "total_efficiency_1e-9_per_cm_per_sr": 40, "lines": [{"frequency_cm-1": 190, "symmetry": "E", "area_percent_of_strongest": 27, "kinetic_energy_and_motion": "O 81%"}, {"frequency_cm-1": 289, "symmetry": "E", "area_percent_of_strongest": 15, "kinetic_energy_and_motion": "Al 61%, O 35%"}, {"frequency_cm-1": 342, "symmetry": "E", "area_percent_of_strongest": 19, "kinetic_energy_and_motion": "O 81%, Al 16%"}, {"frequency_cm-1": 356, "symmetry": "A1", "area_percent_of_strongest": 32, "kinetic_energy_and_motion": "Al 45%, O 37%, P 18%"}, {"frequency_cm-1": 410, "symmetry": "E", "area_percent_of_strongest": 7, "kinetic_energy_and_motion": "O 73%, Al 24%; stretches Al–O"}, {"frequency_cm-1": 410, "symmetry": "A1", "area_percent_of_strongest": 1, "kinetic_energy_and_motion": "O 85%"}, {"frequency_cm-1": 439, "symmetry": "E", "area_percent_of_strongest": 43, "kinetic_energy_and_motion": "O 91%; bends PO₄ groups"}, {"frequency_cm-1": 483, "symmetry": "A1", "area_percent_of_strongest": 19, "kinetic_energy_and_motion": "O 51%, Al 46%"}, {"frequency_cm-1": 556, "symmetry": "E", "area_percent_of_strongest": 6, "kinetic_energy_and_motion": "Al 89%"}, {"frequency_cm-1": 613, "symmetry": "A1", "area_percent_of_strongest": 6, "kinetic_energy_and_motion": "O 45%, Al 33%, P 22%; stretches Al–O"}, {"frequency_cm-1": 643, "symmetry": "E", "area_percent_of_strongest": 10, "kinetic_energy_and_motion": "O 81%, Al 19%; stretches Al–O"}, {"frequency_cm-1": 660, "symmetry": "E", "area_percent_of_strongest": 4, "kinetic_energy_and_motion": "O 48%, Al 27%, P 25%; stretches Al–O"}, {"frequency_cm-1": 723, "symmetry": "A1", "area_percent_of_strongest": 3, "kinetic_energy_and_motion": "O 69%, Al 25%; stretches Al–O"}, {"frequency_cm-1": 733, "symmetry": "E", "area_percent_of_strongest": 10, "kinetic_energy_and_motion": "O 88%; stretches Al–O"}, {"frequency_cm-1": 976, "symmetry": "A1", "area_percent_of_strongest": 24, "kinetic_energy_and_motion": "O 70%, P 26%; stretches P–O antisymmetrically"}, {"frequency_cm-1": 1136, "symmetry": "A1", "area_percent_of_strongest": 100, "kinetic_energy_and_motion": "O 94%; stretches P–O"}, {"frequency_cm-1": 1193, "symmetry": "E", "area_percent_of_strongest": 16, "kinetic_energy_and_motion": "O 66%, P 34%; stretches P–O antisymmetrically"}], "optical_modes_by_where_symmetry_allows_them": {"Raman and infrared": "7A1 + 10E", "neither Raman nor infrared": "3A2"}, "mean_electronic_permittivity": 2.78}, "structure": {"cell": {"a": 7.701, "c": 6.509}, "sites": [["Al", "9b", 0.1272, 0.8728, 0], ["P", "3a", 0, 0, 0.5832], ["O", "3a", 0, 0, 0.8266], ["O", "9b", 0.2063, 0.7937, 0.7723], ["O", "9b", 0.2245, 0.7755, 0.188]], "relaxed_in": "r²SCAN", "starting_structure": "a calculated one, made by putting other elements into a structure from the Materials Project or the Crystallography Open Database and relaxing it with the learned potential PET-OMat"}, "ground_state": {"method": "r²SCAN", "program": "dft", "energy_above_hull_meV_per_atom": 18, "magnetic_order": "none"}, "notes_on_the_results": {"notes": ["In the vibration at 1136 cm⁻¹, with the largest move of an atom taken as 0.1 Å, the first-order changes of length include −0.01 to +0.11 Å for P–O (1.51 to 1.58 Å long, and changing most at 1.51) and −0.10 to 0.00 Å for Al–O (1.78 to 2.04 Å long, and changing most at 1.78).", "For the three strongest lines, the sites with at least 15% of the kinetic energy are: O3 (92%) in the A1 line at 1136 cm⁻¹; O3 (67%) and O2 (24%) in the E line at 439 cm⁻¹; Al (45%), O3 (20%) and P (18%) in the A1 line at 356 cm⁻¹. An element's sites are numbered in the structure's order.", "Polar modes are given at their transverse frequencies, with only the Raman area that is scattered within about 15 cm⁻¹ of those. Their longitudinal and oblique waves scatter at other frequencies, up to 1275 cm⁻¹, and are left out of the lines, the total and the shares."]}, "run_times": {"this_property": ["r²SCAN DFPT Γ-point phonons, permittivity and Born charges with their ground state (11 atoms, 100 k-points, further k-points of its own for the field's response): 18 s on 16 vCPUs (AMD EPYC).", "r²SCAN DFPT Raman tensors and χ⁽²⁾ with their ground state (11 atoms, 4×4×4 k-mesh, further k-points of its own for the field's response): 16 s on 16 vCPUs (AMD EPYC).", "Together these used 9.1 vCPU-minutes."]}}